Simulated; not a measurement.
{"title": "Diffusion of Ru through TaB₂, by Ta vacancies", "series": ["Guests in TaB₂, on the Ta site", "Ru in conducting borides, oxides and phosphides, on a metal's site"], "method": "Plane-wave PAW DFT in our DFT code, in a neutral periodic cell of the ideal crystal, of fixed size, at 0 K, with no zero-point energy or spin–orbit coupling. The learned potentials PET-MAD-S 1.6 and PET-OMat-S 1.0 proposed starting structures, and give none of the values. r²SCAN relaxed them with quicker settings: a 2×2×2 k-mesh, a smearing of 0.2 eV, coarser grids, larger cores for a host's late metals, and plane waves that fade out around 390 eV. r²SCAN's energies are single points at those structures, on a 6×6×5 mesh (interpolated from a coarser one) with that cutoff at 450 eV and a search for lower electronic and magnetic states, and are extrapolated from a smearing of 0.1 eV to none. PBEsol, RPBE and optB86b-vdW gave single points on the coarse mesh, with spin only where r²SCAN has moments and with those structures stretched to each one's own lattice, and take r²SCAN's correction for the mesh. HSE06 did likewise at r²SCAN's lattice, for r²SCAN's lowest form and highest saddle alone, though a hybrid on so coarse a mesh is unreliable in a conductor. Tantalum has 13 valence electrons.", "search": "As the barrier was high, each potential led a search of its own. In the one that is kept, the potential found 26 forms and tried 182 paths between them. Over both, r²SCAN made 55 relaxations, screened the saddles that could matter by single points, and made 45 climbing-image elastic bands, from bent starts. No saddle's vibrations were calculated. The search allows one vacancy, within 5.6 Å of the guest, and at most one host atom on a wrong site, so it leaves out clusters of vacancies. This is diffusion through the perfect lattice, while in a real film grain boundaries are often much faster.", "definitions": "The migration barrier is the highest saddle of the lowest path found on which the guest can travel without end, over the defect's lowest form. The pair has to travel as a whole, so the vacancy must also get round the guest, or leave it and come back. A binding energy is positive where the two attract. The activation energies are the highest saddle over the lone guest on its site, with and without the cost of making the vacancy, and hold at low temperature while few guests are paired. But where a vacancy costs less than the binding energy, most guests on these sites are paired in equilibrium, so the one with equilibrium vacancies counts from the pair, and equals the migration barrier. Clusters aren't allowed for. A guest that prefers another sort of site has to pay that difference too. A removed host atom joins its own pure element (body-centred cubic Ta; α-rhombohedral B), so energies for different sites aren't for one equilibrium. A relaxation volume is by how much the defect would swell the crystal at a fixed shape (which the bulk modulus also assumes), and directions are on the conventional cell's three axes.", "known_errors": "Against measurements, the main method's activation energies with equilibrium vacancies, taken at a pure element's chemical potential or midway between the two and not at these records' narrower limits, were 51% off on average (2.25 eV, and at worst 101% too high, for Mo in MoSi₂) for 10 cases in TiC, ZrC, NbC, NiAl, MoSi₂, TiSi₂, CoSi₂ and TiN, and 9 were too high. That misses our mark for the values. The other functionals erred alike. The cell's size and the search's limits explain a part. The rest, which wasn't tested, is probably that real samples are off stoichiometry, and diffuse by clusters of defects or along boundaries. So diffusion in a real film may be many decades faster. The barrier wasn't checked apart from the other terms. In tests, a final mesh 1.6 times as dense moved 9 barriers by 0.01 eV on average (0.4% of their size, and 0.03 eV at most), and 21 vacancies' formation energies by 0.03 eV on average (1.4% of their size, and 0.13 eV at most). Cells of twice the size moved 14 barriers by 0.09 eV on average (3.0% of their size, and 0.39 eV at most), and 12 vacancies' formation energies by 0.07 eV on average (2.3% of their size, and 0.29 eV at most). VASP in our DFT code's place moved 7 barriers by 0.01 eV on average (0.3% of their size, and 0.02 eV at most), and 4 vacancies' formation energies by 0.01 eV on average (0.3% of their size, and 0.02 eV at most). The search can miss a lower path or form. Of 53 routes that a test searched again, twice as hard and with other potentials, 4 ended with a saddle or a resting form over 0.1 eV lower, and 2 with one that much higher, by up to 23% of the barrier. Binding energies are less sure in proportion. The denser mesh moved 7 of them by 0.03 eV on average (9% of their size, and 0.06 eV at most), and the larger cells moved 10 by 0.04 eV (10%, and 0.14 eV at most).", "doubts": ["Some of these results are doubtful; see the notes after them."], "host": {"name": "TaB₂", "structure": "AlB₂ type", "space_group": "P6/mmm (191)", "r²SCAN lattice constants, Å": [3.09, 3.09, 3.304], "r²SCAN bulk modulus, GPa": 315, "supercell": "192 sites, at least 12.36 Å from their images", "formation energy, eV per atom": {"r²SCAN": -0.68, "PBEsol": -0.71, "RPBE": -0.63, "optB86b-vdW": -0.66}, "r²SCAN mean Bader charges, e": {"Ta": 1.52, "B": -0.76}}, "values": {"migration barrier, eV": {"r²SCAN": 4.79, "PBEsol": 5.02, "RPBE": 4.59, "optB86b-vdW": 4.66, "HSE06": 4.9}, "vacancy's formation energy, eV": {"against pure Ta": {"r²SCAN": 0.17, "PBEsol": 0.76, "RPBE": 0.18, "optB86b-vdW": 0.42}}, "binding energy of the lowest pair, eV": {"r²SCAN": -0.02, "PBEsol": -0.02, "RPBE": -0.03, "optB86b-vdW": -0.03}, "activation energy at a fixed concentration of vacancies, eV": {"r²SCAN": 4.81, "PBEsol": 5.04, "RPBE": 4.62, "optB86b-vdW": 4.7}, "r²SCAN binding energy of a pair 5.35 Å apart, eV": -0.02, "the path's highest hop that moves the guest": {"in which": "the guest moves 2.25 Å", "its top over the lowest pair, eV": {"r²SCAN": 2.66, "PBEsol": 2.74, "RPBE": 2.57, "optB86b-vdW": 2.57}}, "directions": "That barrier is for travel within the (0 0 1) plane or any equivalent. A vacancy that goes further than 5.6 Å from the guest wasn't tried, and might open more directions at that barrier.", "migration barrier in all three dimensions (an upper bound), eV": {"r²SCAN": 7.18, "PBEsol": 7.44, "RPBE": 6.85, "optB86b-vdW": 7.04}, "agreement": "r²SCAN, PBEsol, RPBE and optB86b-vdW put the migration barrier from 4.59 to 5.02 eV, a spread of 9% of r²SCAN's value."}, "rates": {"about": "Each is log₁₀ of a rate in s⁻¹, as ν exp(−E/kT) with that functional's energy. ν is 3.5 THz, the frequency in a sine-shaped well of the limiting hop's r²SCAN height, length and mass. That leaves out the entropy and the number of equivalent hops, which can add two or more decades, and an error of 0.1 eV is 0.75 decades at 400 °C.", "one pair's passages over the highest saddle": {"100 °C": {"r²SCAN": -52.2, "PBEsol": -55.2, "RPBE": -49.4, "optB86b-vdW": -50.5}, "400 °C": {"r²SCAN": -23.3, "PBEsol": -25.0, "RPBE": -21.8, "optB86b-vdW": -22.4}, "800 °C": {"r²SCAN": -10.0, "PBEsol": -11.0, "RPBE": -9.0, "optB86b-vdW": -9.4}}}, "the lowest form, in r²SCAN": {"form": "The guest is on a site of Ta, 0.56 Å from its centre. Empty site: Ta (5.4 Å from the guest).", "guest's nearest atoms' distances, Å": {"B": [2.14, 2.15, 2.15, 2.15, 2.15, 2.16]}, "guest's Bader charge, e": 0.0, "guest's Bader volume, Å³": 13.2, "guest's moment, μB": 0.0, "relaxation volume, Å³": -2.7, "atoms around the guest (x y z from it, Å)": "B 0.00 1.81 1.15; B 1.57 0.90 1.15; B -1.57 0.90 1.15; B 1.57 -0.92 1.15; B -1.57 -0.92 1.15; B 0.00 -1.83 1.14; Ta 0.00 -0.01 2.81; B 0.00 1.75 -2.20; B 1.52 0.87 -2.21; B -1.52 0.87 -2.21; B 1.52 -0.89 -2.21; B -1.52 -0.89 -2.21; B 0.00 -1.78 -2.21; Ta 1.54 2.66 -0.58; Ta -1.54 2.66 -0.58; Ta 3.08 0.00 -0.57; Ta -3.08 0.00 -0.57; Ta 1.53 -2.68 -0.57; Ta -1.53 -2.68 -0.57"}, "the highest saddle, in r²SCAN": {"on a hop in which": "an atom of Ta moves 3.07 Å", "that atom's nearest atoms' distances, Å": {"B": [2.08, 2.08, 2.33, 2.33, 2.43, 2.43, 2.43, 2.43], "Ru": [2.6]}, "guest's nearest atoms' distances, Å": {"B": [2.11, 2.11, 2.29, 2.29, 2.29, 2.29, 2.7, 2.7, 2.7, 2.7], "Ta": [2.6, 2.7, 2.7]}, "guest's Bader charge, e": -0.19, "guest's Bader volume, Å³": 13.1, "guest's moment, μB": 0.0, "relaxation volume, Å³": 3.9, "atoms around the guest (x y z from it, Å)": "B 0.00 1.21 1.72; B 0.00 1.21 -1.72; B -1.52 0.26 1.69; B -1.52 0.26 -1.69; B 1.52 0.26 1.69; B 1.52 0.26 -1.69; Ta 0.00 -2.60 0.00; Ta -1.59 2.17 0.00; Ta 1.60 2.17 0.00; B -1.46 -1.57 1.65; B -1.46 -1.57 -1.65; B 1.46 -1.57 1.65; B 1.46 -1.57 -1.65; Ta -3.00 -0.66 0.00; Ta 3.00 -0.66 0.00; B 0.00 -2.42 2.07; B 0.00 -2.42 -2.07; B 0.00 2.99 1.67; B 0.00 2.99 -1.67; Ta 0.00 -0.60 3.43; Ta 0.00 -0.60 -3.44"}, "path": {"about": "Energies here are r²SCAN's with the quicker settings, over form A, which is the lowest with the final ones. These hops can be repeated without end, and each round advances the guest by 1.55 Å along [1 0 0] on average.", "forms": {"A": {"energy, eV": 0.0, "form": "The guest is on a site of Ta, 0.56 Å from its centre. Empty site: Ta (5.4 Å from the guest)."}, "B": {"energy, eV": 0.33, "form": "The guest is on a site of Ta, 0.48 Å from its centre. Empty site: Ta (3.0 Å from the guest)."}, "C": {"energy, eV": 0.41, "form": "The guest is on a site of Ta, 0.44 Å from its centre. Empty site: Ta (2.7 Å from the guest)."}}, "hops": [{"from": "B", "to": "C", "in which": "the guest moves 0.54 Å", "top, eV": 0.41}, {"from": "C", "to": "C", "in which": "an atom of Ta moves 3.07 Å", "top, eV": 4.72}, {"from": "C", "to": "C", "in which": "the guest moves 2.25 Å", "top, eV": 2.61}, {"from": "C", "to": "B", "in which": "the guest moves 0.54 Å", "top, eV": 0.41}]}, "notes_on_the_results": {"doubts": ["In r²SCAN this ideal crystal would gain by forming vacancies at any chemical potentials, so a real one probably differs from it, and nothing is given for an equilibrium.", "A host atom's hop limits the path, and atoms can take wrong sites well under its top. Cycles with two host atoms on wrong sites weren't tried, so the barrier is an upper bound."]}, "run_times": ["r²SCAN relaxation of the perfect supercell, in our DFT code (192 atoms): 106 s on 16 vCPUs (AMD EPYC).", "r²SCAN single points at the full cutoff, on the fine mesh with a search for lower electronic states, and on the coarse mesh, in our DFT code, 3 runs (191 to 192 atoms): 583 to 1,205 s each on 16 vCPUs (AMD EPYC).", "single points in PBEsol, RPBE, optB86b-vdW, in our DFT code, 3 runs (191 to 192 atoms): 155 to 316 s each on 8 vCPUs (AMD EPYC).", "relaxations of a reference crystal or molecule in each functional, in our DFT code, 8 runs (1 to 36 atoms): 5 to 37 s each on 8 vCPUs (AMD EPYC).", "a search for forms and paths with the learned potential PET-OMat-S 1.0, which only proposes structures (191 atoms): 1,468 s on 8 vCPUs (Intel Xeon).", "a stretch of the search for the lowest path, which is many r²SCAN relaxations and elastic bands, in our DFT code, 9 runs (191 atoms): 6 to 7,961 s each on 16 vCPUs (AMD EPYC, Intel Xeon).", "a search for forms and paths with the learned potential PET-MAD-S 1.6, which only proposes structures (191 atoms): 4,822 s on 8 vCPUs (Intel Xeon).", "a stretch of the search for the lowest path, which is many r²SCAN relaxations and elastic bands, in our DFT code (191 atoms): 2,583 s on one H100.", "r²SCAN single points at the full cutoff, on the fine mesh with a search for lower electronic states, and on the coarse mesh, in our DFT code, 4 runs (191 atoms): 31 to 37 s each on one H100.", "single points in PBEsol, RPBE, optB86b-vdW, in our DFT code (191 atoms): 56 s on one H100.", "single points in HSE06, in our DFT code (191 atoms): 62 s on one H100.", "a search for single sites' forms with the learned potential PET-OMat-S 1.0, which only proposes structures, 2 runs (191 to 192 atoms): 195 to 785 s each on 4 vCPUs (AMD EPYC).", "r²SCAN relaxations of one site, in our DFT code, 2 runs (191 to 192 atoms): 107 to 444 s each on 8 vCPUs (AMD EPYC)."]}